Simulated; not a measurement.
{"formula": "RbTl3Cl4", "space_group": "Cmmm", "property": "band gap", "method": {"name": "HSE06, without phonons or spin–orbit coupling, but for the values that name the coupling", "program": "dft", "known_error": "In our tests on ten halides of Tl or Pb, HSE06 without spin–orbit coupling missed the measured gap by 0.3 eV on average, either way."}, "notes": ["The change that spin–orbit coupling makes to the gap is from HSE06 made self-consistent with it.", "In our tests on five halides of Tl or Pb, HSE06's gap with the coupling was 0.4 to 1.0 eV narrower than the measured one.", "Coordinates of k are in the reciprocal axes of the conventional cell."], "values": {"band_gap_eV": 3.41, "gap_type": "direct", "valence_top_at": "Γ", "conduction_bottom_at": "Γ", "least_direct_gap_eV": 3.41, "band_gap_with_spin_orbit_eV": 3.11, "least_direct_gap_with_spin_orbit_eV": 3.11}, "structure": {"cell": {"a": 9.059, "b": 12.809, "c": 4.532}, "sites": [["Rb", "2a", 0, 0, 0], ["Tl", "2b", 0.5, 0, 0], ["Tl", "4f", 0.25, 0.25, 0.5], ["Cl", "4h", 0.2524, 0, 0.5], ["Cl", "4i", 0, 0.2509, 0]], "relaxed_in": "r²SCAN+rVV10", "starting_structure": "a calculated one from the Alexandria database"}, "ground_state": {"method": "r²SCAN+rVV10", "program": "dft", "energy_above_hull_meV_per_atom": 31, "band_gap_eV": 2.89, "band_gap_with_spin_orbit_eV": 2.58, "magnetic_order": "none"}, "notes_on_the_results": {"notes": ["The valence bands are as high at the zone-boundary point k = (0, 1, 0.5), to within 0.01 eV."]}, "run_times": {"this_property": ["HSE06 single point with band energies (8 atoms, 45 k-points, bands at 4 k-points): 8 s on 16 vCPUs (AMD EPYC).", "HSE06 single point (8 atoms, 16 k-points): 13 s on 16 vCPUs (Intel Xeon).", "HSE06+SOC single point (8 atoms, 16 k-points): 40 s on 16 vCPUs (Intel Xeon).", "Together these used 16 vCPU-minutes."]}}